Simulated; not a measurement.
{"formula": "Mn4ZnGaN2", "space_group": "P-6m2", "property": "magnetic ground state among collinear orders", "method": {"name": "r²SCAN", "program": "dft", "known_error": "On metals of V to Ni other than oxides and halides in our tests, it told rightly whether a magnet has a net moment or is an antiferromagnet in 82 of 96, made strong magnets' net moments 14% too large on average, and gave moments to 13 of 22 that have no magnetic order. Its competing phases and elements may have used any of our builds. Put on one zero, their energies agreed within 0.13 meV per atom in nine of ten, but about one magnetic run in fifty ended in another state."}, "notes": ["The moments are spins alone, and a site's is that within a sphere whose radius is about 0.4 of its atom's shortest bond.", "A label such as Mn1 counts that element's sites, in the structure's order.", "Plain r²SCAN's moments in the antiferromagnetic metals that we tested were about right where the measured ones are large, but 1 to 2 μB too high where those are about 2 μB or less. Plain r²SCAN also gives moments, small or large, to many metals that have no magnetic order.", "r²SCAN's large moments on Mn made several metals' volumes over 5% too large in our tests."], "caution": "Some of these results are doubtful; see the notes after them.", "structure": {"cell": {"a": 2.898, "c": 13.067}, "sites": [["Mn", "2g", 0, 0, 0.3391], ["Mn", "2h", "1/3", "2/3", 0.1631], ["Zn", "1a", 0, 0, 0], ["Ga", "1d", "1/3", "2/3", 0.5], ["N", "2i", "2/3", "1/3", 0.25]], "relaxed_in": "r²SCAN", "starting_structure": "a calculated one from the Open Quantum Materials Database"}, "values": {"magnetic_order": "antiferromagnetic", "kind_of_order_is_decided_in_this_method": true, "net_moment_μB_per_formula_unit": 0.0, "site_moments_μB": {"Mn1": [3.05, -3.05], "Mn2": [3.06, -3.06], "Zn": [0.05, -0.05], "Ga": [0.07, -0.07]}, "list_of_orders": [{"order": "the ground state's order (spins opposed in 2/3 of the Mn1–Mn2 pairs at 2.84 Å, none at 4.06 Å, none of the Mn1–Mn1 pairs at 4.20 Å and none of the Mn2–Mn2 pairs at 4.26 Å)", "energy_meV_per_magnetic_atom": -210}, {"order": "spins opposed in 2/3 of the Mn1–Mn2 pairs at 2.84 Å, none at 4.06 Å, none of the Mn1–Mn1 pairs at 4.20 Å and all of the Mn2–Mn2 pairs at 4.26 Å", "energy_meV_per_magnetic_atom": -208}, {"order": "spins opposed in 2/3 of the Mn1–Mn2 pairs at 2.84 Å, none at 4.06 Å, all of the Mn1–Mn1 pairs at 4.20 Å and none of the Mn2–Mn2 pairs at 4.26 Å", "energy_meV_per_magnetic_atom": -206}, {"order": "spins opposed in 1/3 of the Mn1–Mn2 pairs at 2.84 Å, all at 4.06 Å, none of the Mn1–Mn1 pairs at 4.20 Å and all of the Mn2–Mn2 pairs at 4.26 Å", "energy_meV_per_magnetic_atom": -174}, {"order": "parallel spins", "energy_meV_per_magnetic_atom": 0}]}, "ground_state": {"method": "r²SCAN", "program": "dft", "energy_above_hull_meV_per_atom": 31}, "notes_on_the_results": {"notes": ["By their coarse meshes of k-points, the list's energies can be several meV off.", "Spins are opposed in 2/3 of the Mn1–Mn2 pairs at 2.84 Å and in 2/3 of the Mn1–Mn1 pairs at 2.90 Å. The spins form alternating (110) layers, 1.4 Å apart. The pairs that N bridges at over 140° are Mn–N–Mn at 4.06 Å (179°), all parallel.", "This is the lowest state found from 32 collinear starts. The list's distances and energies, per Mn, are from rougher runs with fewer k-points, on one structure close to the final one. With the two compared states relaxed and with the full k-points, this state lies 206 meV per Mn below parallel spins. The list leaves out further states, from −58 up.", "In its magnetic order, a distortion strains the crystal by up to 0.5% and shifts atoms by up to 0.06 Å, which is averaged out in the structure that is given. Before that averaging, Mn1 has 3 N (1 at 1.99 and 2 at 2.06 Å); Mn2 has 3 N (1 at 1.98 and 2 at 2.04 Å)."]}}